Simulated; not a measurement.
{"case": "V in place of Si at the interface of TiC(111) on 4H-SiC(000-1)", "method": "The results below are calculated by density functional theory, and not measured. Each follows the name of its functional. The learned potential PET-MAD relaxed 69 starting structures. From its lowest and displacements of the best, r²SCAN in our DFT code (PAW, 500 eV, Gaussian smearing of 0.1 eV) relaxed 12 to 0.02 eV/Å on a shifted 4×4 k-mesh, and gave the listed sites' values on 8×8. The slab has a dipole correction. Its two ends are held, at the distance that PET-MAD's relaxation or else the clean cell gave, unless r²SCAN's stress across it was over 0.3 GPa and so reset that. HSE06, also in our DFT code, ran on the whole cell at r²SCAN's structures. Its value is its difference from r²SCAN on 5×5, added to r²SCAN's. For 4 of HSE06's sites our DFT code warned that a state with a gap or unpaired electrons might lie lower, which wasn't pursued. Band edges are the bulk crystal's in the same functional, placed in the cell by the potential at its atoms. For the lower density, only each region's lowest site, and any undistorted rival of a distorted one, were relaxed again by r²SCAN in a wider cell, with spin where they had it and values on 3×3. The meshes leave a change of under about 0.03 eV between the densities unresolved. A site has spin only where a moment is given. Nothing has spin–orbit coupling.", "check_against_measurements": "Too few measurements were found to check this method on compounds: r²SCAN missed 5 measured shifts of the barrier, all but one by hydrogen at an unknown density, by 0.06 eV (root mean square), against 0.14 eV for guessing no change. At contacts on Si and Ge the same method failed its checks of both segregation energies and shifts. No measurement tested a segregation or partition energy at a contact on a compound, which site is lowest, the barriers themselves, or any value in HSE06 or at the lower density.", "numerical_checks": "In 24 cases at contacts, r²SCAN single points in VASP came within 0.08 eV of our DFT code's for one segregation energy each and any shift, and a finer k-mesh moved those by up to 0.04 eV. A longer search found no lower site for that energy but for a form of Se in Si that only a dense sheet can take. A slab thinner by a fifth moved four dopants' energies at one contact by up to 0.07 eV from the semiconductor's interior and 0.13 eV from the metal's.", "limits": "This is one ordered interface at 0 K, with one dopant atom in each cell. It has no steps, dislocations, vacancies, clusters or second phases, which can dominate a real sample, and nothing tests whether so much of the dopant would dissolve.", "interface": "Calculated figures here are r²SCAN's, unless another method is named. TiC (rock salt, space group Fm-3m, with a = 4.33 Å before straining) is laid with its (111) face on 4H-SiC(000-1), and its [−1 0 1] direction along the semiconductor's [1 1 −2 0]. The semiconductor has r²SCAN's own lattice, and the contact is strained to fit it, by +0.6% both along that direction and across it. That leaves it under a mean tension of 2.2 GPa, which a relaxed film lacks. That stress lowers a dopant's energy inside the contact by about 0.07 eV for each 5 Å³ that it adds, and does the opposite for one that shrinks the crystal. This orientation was picked because it fits a small cell, and needn't be the one in which a real film grows. The 4H-SiC ends in a plane of 4 C. The next plane has 4 Ti, and the one over it 4 C. The bonds from the semiconductor to the contact, up to 1.2 times the sum of the covalent radii, are 12 C–Ti of 2.45 Å and 12 Si–Ti of 2.94 Å. The slab has 23 Å of the semiconductor under 16 Å of the contact. The contact's far face is held on the strained crystal's sites, and is bare. Hydrogen closes every bond of the semiconductor's far face. A thick or doped crystal would screen the semiconductor's polarisation, but this slab doesn't, so an electron's energy rises by 0.025 eV for each Å of depth. The learned potential PET-MAD searched over where the contact begins and how the two lie, and r²SCAN relaxed 3 of its lowest structures. The lowest of those was taken, with chemical potentials in the middle of their range. Short anneals with that potential then found no lower arrangement of the same atoms. The search may have missed a lower structure, and kept only abrupt ones, so any mixing or further reaction of the two crystals is left out. The structure wasn't compared with a measured one.", "definitions": "The segregation energy is that of the cell with V on the lowest site found at the interface, less that with it on the lowest found in one side's interior, both in place of Si. It is negative where the dopant prefers the interface, which reaches from about 4.2 Å under the boundary to 3.9 Å over it. The boundary is the height at which 4H-SiC, below, meets TiC. The energies in sites count from that lowest site at the interface. Every cell is neutral and has one dopant, so in an interior too the dopants form a sheet. Its carriers can pass to the other side, 1 to 2 nm away, so that reference isn't a bulk crystal's at a set Fermi level. The shift is the doped cell's barrier for electrons less the clean cell's, from the electrostatic potential at the deep atoms of each side, so that it includes any band bending in the first 1 to 2 nm. The barrier for holes changes by as much the other way. A barrier lies between the Fermi level and a band edge of bulk 4H-SiC, and is negative where the Fermi level is in that band. V was also tried in place of Ti, with DFT only where the potential put that near the lowest. Sites that replace different atoms are compared at the chemical potentials that the crystals SiC and TiC set. It wasn't tried in place of C or as an interstitial, where it may lie lower.", "warnings": ["Some of these results are doubtful; see the notes after them."], "dopant_density_in_1e14_per_cm2": 3.05, "segregation_energy_eV": {"from the interior of 4H-SiC": {"r2SCAN": null, "HSE06": null}}, "electron_barrier_shift_eV": {"r2SCAN": null, "HSE06": null}, "lowest_site_at_the_interface": {"relaxed_in": "r2SCAN", "place": "the second atomic layer of 4H-SiC", "sort": "in place of Si", "height_over_the_boundary_A": -1.5, "neighbours": "4 C at 1.94 to 1.99 Å and 3 Ti at 2.88 to 2.89 Å", "replaces_atom": 51}, "barriers_eV": {"r2SCAN": {"clean": {"for electrons": 0.42, "for holes": 2.18}}, "HSE06": {"clean": {"for electrons": 0.42, "for holes": 2.72}}}, "at_a_lower_density_in_r2SCAN": {"dopant_density_in_1e14_per_cm2": 0.76, "segregation_energy_eV": {"from the interior of 4H-SiC": null}, "electron_barrier_shift_eV": null, "neighbours_at_the_interface": "4 C at 2.00 Å and 3 Ti at 2.80 to 2.81 Å"}, "sites": [{"relaxed_in": "r2SCAN", "place": "the interior of 4H-SiC", "sort": "in place of Si", "height_over_the_boundary_A": -14.1, "neighbours": "4 C at 1.94 to 1.97 Å", "replaces_atom": 38, "counts_as_the_interface": false, "energy_eV": {"r2SCAN": null}, "raises_the_upper_ends_levels_against_the_lowers_by_eV": {"r2SCAN": 0.11}}, {"relaxed_in": "r2SCAN", "place": "the interior of 4H-SiC", "sort": "in place of Si", "height_over_the_boundary_A": -11.6, "neighbours": "4 C at 1.95 to 1.96 Å", "replaces_atom": 49, "counts_as_the_interface": false, "energy_eV": {"r2SCAN": null, "HSE06": null}}, {"relaxed_in": "r2SCAN", "place": "the sixth atomic layer of 4H-SiC", "sort": "in place of Si", "height_over_the_boundary_A": -6.6, "neighbours": "4 C at 1.95 to 1.96 Å", "replaces_atom": 45, "counts_as_the_interface": false, "energy_eV": {"r2SCAN": null}, "raises_the_upper_ends_levels_against_the_lowers_by_eV": {"r2SCAN": -0.16}}, {"relaxed_in": "r2SCAN", "place": "the fourth atomic layer of 4H-SiC", "sort": "in place of Si", "height_over_the_boundary_A": -4.0, "neighbours": "4 C at 1.94 to 1.99 Å", "replaces_atom": 53, "counts_as_the_interface": true, "energy_eV": {"r2SCAN": null, "HSE06": null}, "electron_barrier_shift_eV": {"r2SCAN": null, "HSE06": null}}, {"relaxed_in": "r2SCAN", "place": "the second atomic layer of 4H-SiC", "sort": "in place of Si", "height_over_the_boundary_A": -1.5, "neighbours": "4 C at 1.94 to 1.99 Å and 3 Ti at 2.88 to 2.89 Å", "replaces_atom": 51, "counts_as_the_interface": true, "energy_eV": {"r2SCAN": null, "HSE06": null}, "electron_barrier_shift_eV": {"r2SCAN": null, "HSE06": null}}, {"relaxed_in": "r2SCAN", "place": "the first atomic layer of TiC", "sort": "in place of Ti", "height_over_the_boundary_A": 0.9, "neighbours": "6 C at 2.00 to 2.51 Å, 9 Ti at 2.90 to 3.08 Å and 3 Si at 3.00 Å", "replaces_atom": 55, "counts_as_the_interface": true, "energy_eV": {"r2SCAN": null, "HSE06": null}, "electron_barrier_shift_eV": {"r2SCAN": null, "HSE06": null}}], "change_in_an_electrons_potential_energy": {"about": "In r²SCAN, with the dopant on that lowest site: the median over the other atoms in slices of 4 Å, against the deep atoms of 4H-SiC.", "height_over_the_boundary_A": [-24, -22, -18, -15, -10, -5, -2, 2, 6, 10, 14, 17], "eV": [0.0, 0.0, 0.0, 0.0, 0.0, 0.01, -0.2, -0.22, -0.36, -0.37, -0.36, -0.34]}, "why_null": ["For r²SCAN's segregation energy from 4H-SiC, HSE06's segregation energy from 4H-SiC, r²SCAN's shift, HSE06's shift, the lower density's energy from 4H-SiC, the lower density's shift, an energy in sites and a shift in sites: the dopant has a large moment, whose energy couldn't be told from that of the metal's turning magnetic."], "structures": {"about": "Cartesian positions in Å, both relaxed in r²SCAN. The doped one has the lowest site at the interface, and began from PET-MAD's relaxed structure. Atoms count from 1.", "cell": [[6.1552, 0.0, 0.0], [3.0776, 5.3306, 0.0], [0.0, 0.0, 55.5442]], "boundary_z": 32.15, "held_atoms": [6, 7, 14, 15, 22, 23, 30, 31, 33, 34, 35, 36, 118, 119, 125, 126, 132, 133, 139, 140], "clean": ["Si 9.221 5.322 15.537", "C 9.221 5.321 13.645", "Si 4.604 0.879 13.018", "C 4.604 0.879 11.133", "Si 3.065 1.767 10.498", "C 3.064 1.767 8.605", "Si 4.603 0.878 7.989", "C 4.605 0.880 16.171", "Si 7.683 2.657 15.537", "C 7.682 2.656 13.645", "Si 6.143 3.545 13.018", "C 6.142 3.544 11.133", "Si 4.604 4.432 10.498", "C 4.603 4.432 8.604", "Si 6.142 3.543 7.989", "C 6.144 3.545 16.171", "Si 6.144 5.322 15.537", "C 6.143 5.321 13.645", "Si 1.527 0.879 13.018", "C 1.526 0.879 11.133", "Si 6.142 1.767 10.498", "C 6.142 1.767 8.605", "Si 1.525 0.878 7.989", "C 1.528 0.880 16.171", "Si 4.605 2.657 15.537", "C 4.604 2.656 13.645", "Si 3.065 3.545 13.018", "C 3.065 3.544 11.133", "Si 7.681 4.432 10.498", "C 7.681 4.432 8.604", "Si 3.064 3.543 7.989", "C 3.066 3.545 16.171", "H 4.603 0.879 6.500", "H 6.142 3.544 6.500", "H 1.525 0.878 6.500", "H 3.064 3.544 6.500", "C 3.067 1.769 18.684", "Si 4.606 0.880 18.057", "C 4.606 4.434 18.684", "Si 6.145 3.545 18.056", "C 6.145 1.769 18.684", "Si 1.528 0.880 18.056", "C 7.683 4.434 18.684", "Si 3.067 3.545 18.057", "Si 9.224 5.324 25.614", "C 9.223 5.323 23.723", "Si 4.607 0.881 23.095", "C 4.606 0.881 21.210", "Si 3.068 1.769 20.576", "C 4.610 0.883 31.307", "Si 3.072 1.772 30.651", "C 3.070 1.770 28.759", "Si 4.608 0.882 28.135", "C 4.608 0.882 26.249", "Ti 7.701 2.667 32.985", "C 3.080 1.777 34.070", "Ti 6.160 3.555 35.390", "C 7.698 2.666 36.597", "Ti 4.620 4.443 37.843", "Si 7.685 2.658 25.614", "C 7.685 2.658 23.723", "Si 6.146 3.546 23.095", "C 6.145 3.546 21.210", "Si 4.606 4.434 20.576", "C 6.149 3.548 31.307", "Si 4.611 4.437 30.651", "C 4.608 4.436 28.759", "Si 6.147 3.547 28.135", "C 6.147 3.547 26.249", "Ti 9.239 5.333 32.985", "C 4.619 4.442 34.070", "Ti 4.621 0.890 35.390", "C 9.237 5.331 36.598", "Ti 3.081 1.778 37.843", "Si 6.146 5.324 25.614", "C 6.146 5.323 23.723", "Si 1.529 0.881 23.095", "C 1.529 0.881 21.210", "Si 6.145 1.769 20.576", "C 1.532 0.883 31.308", "Si 6.150 1.772 30.651", "C 6.147 1.770 28.759", "Si 1.531 0.882 28.135", "C 1.530 0.882 26.249", "Ti 4.623 2.668 32.985", "C 6.158 1.777 34.070", "Ti 3.082 3.555 35.390", "C 4.620 2.666 36.597", "Ti 7.697 4.443 37.843", "Si 4.608 2.658 25.614", "C 4.607 2.658 23.723", "Si 3.068 3.546 23.095", "C 3.068 3.546 21.210", "Si 7.684 4.434 20.576", "C 3.071 3.548 31.308", "Si 7.689 4.437 30.651", "C 7.686 4.436 28.759", "Si 3.070 3.547 28.135", "C 3.069 3.547 26.249", "Ti 6.162 5.333 32.985", "C 7.697 4.442 34.070", "Ti 1.543 0.890 35.390", "C 6.159 5.331 36.597", "Ti 6.159 1.778 37.843", "C 1.540 0.888 39.093", "Ti 4.616 2.664 40.321", "C 3.079 3.554 39.093", "Ti 6.155 5.329 40.321", "C 4.618 0.888 39.093", "Ti 7.694 2.664 40.321", "C 6.157 3.554 39.093", "Ti 9.232 5.329 40.321", "C 6.152 1.774 41.585", "Ti 3.070 3.548 42.807", "C 4.608 2.660 44.081", "Ti 7.678 4.432 45.299", "C 3.065 3.546 46.578", "Ti 6.136 5.319 47.799", "C 7.675 4.431 49.044", "C 7.691 4.440 41.585", "Ti 1.531 0.883 42.807", "C 6.147 5.325 44.081", "Ti 6.139 1.767 45.299", "C 1.526 0.881 46.578", "Ti 4.597 2.654 47.799", "C 6.136 1.766 49.044", "C 3.075 1.774 41.585", "Ti 6.147 3.548 42.807", "C 7.685 2.660 44.081", "Ti 4.600 4.432 45.299", "C 6.142 3.546 46.578", "Ti 9.214 5.319 47.799", "C 4.597 4.431 49.044", "C 4.614 4.440 41.585", "Ti 4.608 0.883 42.807", "C 9.224 5.325 44.081", "Ti 3.061 1.767 45.299", "C 4.604 0.881 46.577", "Ti 7.675 2.654 47.799", "C 3.059 1.766 49.044"], "doped": ["Si 9.227 5.326 15.549", "C 9.225 5.324 13.657", "Si 4.608 0.882 13.029", "C 4.606 0.880 11.144", "Si 3.067 1.768 10.509", "C 3.064 1.767 8.616", "Si 4.603 0.878 8.000", "C 4.611 0.884 16.183", "Si 7.688 2.660 15.549", "C 7.686 2.659 13.657", "Si 6.147 3.547 13.029", "C 6.145 3.546 11.144", "Si 4.605 4.434 10.509", "C 4.603 4.432 8.615", "Si 6.142 3.544 8.000", "C 6.150 3.549 16.184", "Si 6.149 5.326 15.549", "C 6.147 5.324 13.657", "Si 1.530 0.882 13.029", "C 1.528 0.880 11.144", "Si 6.144 1.768 10.509", "C 6.142 1.767 8.616", "Si 1.525 0.878 8.000", "C 1.533 0.884 16.184", "Si 4.611 2.660 15.549", "C 4.608 2.659 13.657", "Si 3.069 3.547 13.029", "C 3.067 3.546 11.144", "Si 7.683 4.434 10.509", "C 7.681 4.432 8.615", "Si 3.064 3.543 8.000", "C 3.072 3.549 16.183", "H 4.603 0.879 6.511", "H 6.142 3.544 6.511", "H 1.525 0.879 6.511", "H 3.064 3.544 6.511", "C 3.075 1.774 18.696", "Si 4.613 0.885 18.069", "C 4.614 4.439 18.697", "Si 6.152 3.551 18.069", "C 6.153 1.774 18.697", "Si 1.536 0.885 18.069", "C 7.691 4.439 18.697", "Si 3.074 3.551 18.069", "Si 9.238 5.334 25.614", "C 9.235 5.332 23.727", "Si 4.618 0.890 23.108", "C 4.616 0.888 21.223", "Si 3.077 1.776 20.587", "C 4.650 0.886 31.410", "V 3.088 1.785 30.677", "C 3.085 1.782 28.686", "Si 4.622 0.895 28.145", "C 4.630 0.887 26.257", "Ti 7.713 2.666 32.962", "C 3.087 1.784 34.080", "Ti 6.167 3.563 35.361", "C 7.707 2.673 36.593", "Ti 4.631 4.450 37.843", "Si 7.699 2.668 25.633", "C 7.696 2.667 23.739", "Si 6.157 3.555 23.110", "C 6.155 3.553 21.224", "Si 4.616 4.441 20.589", "C 6.167 3.562 31.340", "Si 4.631 4.447 30.681", "C 4.617 4.452 28.792", "Si 6.163 3.559 28.169", "C 6.161 3.557 26.280", "Ti 9.240 5.336 32.891", "C 4.631 4.448 34.074", "Ti 4.637 0.894 35.380", "C 9.244 5.339 36.586", "Ti 3.089 1.786 37.837", "Si 6.160 5.334 25.633", "C 6.158 5.331 23.739", "Si 1.541 0.890 23.108", "C 1.540 0.888 21.223", "Si 6.155 1.776 20.589", "C 1.528 0.884 31.407", "Si 6.165 1.789 30.681", "C 6.163 1.775 28.792", "Si 1.548 0.895 28.144", "C 1.536 0.887 26.257", "Ti 4.614 2.666 32.960", "C 6.166 1.790 34.074", "Ti 3.091 3.572 35.380", "C 4.626 2.672 36.592", "Ti 7.703 4.449 37.842", "Si 4.621 2.668 25.633", "C 4.620 2.667 23.740", "Si 3.080 3.554 23.108", "C 3.078 3.552 21.223", "Si 7.694 4.441 20.589", "C 3.091 3.587 31.410", "Si 7.701 4.448 30.682", "C 7.709 4.452 28.793", "Si 3.085 3.557 28.145", "C 3.083 3.567 26.257", "Ti 6.164 5.350 32.962", "C 7.701 4.448 34.073", "Ti 1.543 0.893 35.377", "C 6.167 5.340 36.593", "Ti 6.168 1.789 37.843", "C 1.546 0.895 39.087", "Ti 4.623 2.671 40.323", "C 3.086 3.561 39.089", "Ti 6.162 5.337 40.324", "C 4.625 0.895 39.089", "Ti 7.701 2.671 40.324", "C 6.163 3.560 39.086", "Ti 9.239 5.336 40.321", "C 6.157 1.780 41.584", "Ti 3.075 3.554 42.810", "C 4.612 2.664 44.079", "Ti 7.682 4.436 45.300", "C 3.066 3.547 46.578", "Ti 6.136 5.320 47.799", "C 7.675 4.431 49.044", "C 7.696 4.445 41.582", "Ti 1.536 0.888 42.809", "C 6.150 5.329 44.080", "Ti 6.143 1.770 45.300", "C 1.527 0.882 46.576", "Ti 4.597 2.654 47.799", "C 6.136 1.766 49.044", "C 3.080 1.780 41.582", "Ti 6.152 3.553 42.809", "C 7.689 2.663 44.080", "Ti 4.604 4.436 45.300", "C 6.144 3.547 46.578", "Ti 9.214 5.320 47.799", "C 4.597 4.431 49.044", "C 4.618 4.445 41.584", "Ti 4.614 0.889 42.810", "C 9.228 5.329 44.079", "Ti 3.064 1.770 45.300", "C 4.605 0.882 46.578", "Ti 7.675 2.654 47.799", "C 3.059 1.766 49.044"]}, "notes_on_the_results": {"warnings": ["The clean cell has a built-in field, so its band edges are followed to the boundary, and in r²SCAN its barriers change by 0.02 eV for each Å by which that is placed differently.", "With spin, a site in the sixth atomic layer of 4H-SiC kept a moment, but the metal turned magnetic too. It is given without spin, and so lies somewhat too high.", "With spin, a site in the interior of 4H-SiC kept a moment, but the metal turned magnetic too. It is given without spin, and so lies somewhat too high.", "1 of the proposed sites gave no result in DFT, so a lower one may have been lost."]}, "run_times": ["r²SCAN relaxation in our DFT code, 31 runs (140 atoms): 143 to 2,004 s each on 16 vCPUs (AMD EPYC).", "search of the dopant's sites with the learned potential PET-MAD (140 atoms): 126 s on 16 vCPUs (Intel Xeon).", "r²SCAN relaxation in our DFT code, with no result as it passed its time limit: 14,404 s on 16 vCPUs (AMD EPYC).", "r²SCAN single point in our DFT code, 19 runs (2 to 140 atoms): 7 to 482 s each on 16 vCPUs (AMD EPYC).", "HSE06 single point in our DFT code, 6 runs (140 atoms): 245 to 600 s each on 32 vCPUs (AMD EPYC).", "run in our DFT code that needed a larger machine, 5 runs (140 to 560 atoms): 538 to 1,326 s each on 32 vCPUs (AMD EPYC).", "run in our DFT code that needed a larger machine, 2 runs (140 atoms): 574 to 681 s each on 60 vCPUs (AMD EPYC, Intel Xeon).", "HSE06 single point in our DFT code, 4 runs (140 atoms): 942 to 2,790 s each on 60 vCPUs (AMD EPYC, Intel Xeon).", "HSE06 single point in our DFT code (8 atoms): 10 s on 16 vCPUs (AMD EPYC).", "HSE06 single point in our DFT code (2 atoms): 16 s on 16 vCPUs (AMD EPYC).", "r²SCAN relaxation in our DFT code, 3 runs (560 atoms): 181 to 679 s each on 32 vCPUs (AMD EPYC).", "r²SCAN single point in our DFT code, 2 runs (560 atoms): 313 to 754 s each on 32 vCPUs (AMD EPYC).", "r²SCAN single point in our DFT code (560 atoms): 1,026 s on 60 vCPUs (Intel Xeon).", "r²SCAN band edges of a bulk crystal in our DFT code, 2 runs (8 atoms): 7 s each on 16 vCPUs (AMD EPYC).", "HSE06 band edges of a bulk crystal in our DFT code (8 atoms): 13 s on 16 vCPUs (AMD EPYC)."]}